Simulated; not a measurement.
{"formula": "ScPdCuZn", "space_group": "F-43m", "property": "plasma frequency and Fermi velocity", "method": {"name": "r²SCAN", "program": "The DFT code and BoltzTraP2 26.3.1", "known_error": "In our tests on 28 metals, its plasma frequencies missed the measured ones by 13% in the median and were mostly too high, most of all in the magnets Fe and FeSn, at 1.7 and 2.6 times the measured."}, "notes": ["BoltzTraP2 interpolated the bands from 120 irreducible k-points. The sums over the Fermi surface are at 300 K, without spin–orbit coupling. The plasma frequency is Drude's, unscreened. All electrons are taken to have one mean free path λ, which isn't calculated. Correlations that make electrons heavier are left out."], "values": {"plasma_frequency_eV": 6.19, "rms_fermi_velocity_1e5_m_per_s": 6.77, "resistivity_times_mean_free_path_1e-16_ohm_m2": 8.92}, "structure": {"cell": {"a": 6.243}, "sites": [["Sc", "4a", 0, 0, 0], ["Pd", "4c", 0.25, 0.25, 0.25], ["Cu", "4d", 0.75, 0.75, 0.75], ["Zn", "4b", 0.5, 0.5, 0.5]], "relaxed_in": "r²SCAN", "starting_structure": "a calculated one from the Open Quantum Materials Database"}, "ground_state": {"method": "r²SCAN", "program": "dft", "energy_above_hull_meV_per_atom": 58, "magnetic_order": "none"}, "notes_on_the_results": {"notes": ["On their own k-mesh, these sums have 0.49 states per eV and atom at the Fermi level."]}, "run_times": {"this_property": ["r²SCAN single point with band energies, 3 runs (4 atoms, 9×9×9 k-mesh): from 6 s (bands at 56 k-points) to 19 s (bands at 320 k-points) on 4 vCPUs (AMD EPYC), summing to 36 s.", "BoltzTraP2, band interpolation and Boltzmann transport, 2 runs (4 atoms, 4 bands): 8 s (120 irreducible k-points) and 9 s (56 irreducible k-points) on 4 vCPUs (AMD EPYC).", "Together these used 3.5 vCPU-minutes."]}}